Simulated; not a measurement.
{"formula": "Ga2S3", "space_group": "Imm2", "property": "point defect", "of": {"defect": "Tm on Ga's site"}, "method": {"name": "r²SCAN supercell at one k-point, searched from several starting structures in PBEsol, corrected for its size, and set against HSE06's band edges, with the 4f electrons of Tm held in the core, as many as Tm³⁺ has", "program": "VASP 6.6.1, with our DFT code for the band edges and the permittivity, and pydefect 0.10.1 for the correction", "known_error": "This sort of defect wasn't checked systematically, but donors' levels deeper than 0.1 eV were 0.4 eV from measured ones on average, and anion vacancies' 0.6 eV; any level at which the 4f shell of Tm gains or loses an electron is missing, and so is any charge that needs one; formation energies were 0.5 eV off for Schottky and Frenkel pairs, nearly all in halides, and a like calculation of neutral oxygen vacancies was 0.8 eV off."}, "notes": ["Charges from +2 to −2 were calculated, in a supercell of 50 atoms whose images lie 11.1 Å apart. There, at one mean-value k-point, away from Γ, VASP relaxed 18 defect structures with PBEsol, and then, with r²SCAN, the best at each charge that the defect held. A relaxation stops, often at its first step in the second functional, once it is predicted to gain under 4 meV more in the first or 8 meV in the second, and that gain is counted. One that runs out of steps may have up to 50 meV left. The size correction (after Kumagai and Oba) uses a static permittivity of 7.8 to 11.1 by axis.", "An electron that might trap itself beside it wasn't sought. Only the nearest neighbours are listed, so longer bonds may be left out.", "The remaining notes are on the crystal's structure and ground state.", "The gap in r²SCAN is typically 20 to 30% too narrow, by our tests."], "caution": "Some of these results are doubtful; see the notes after them.", "structure": {"cell": {"a": 3.677, "b": 11.139, "c": 5.365}, "sites": [["Ga", "4d", 0, 0.1592, 0], ["S", "2a", 0, 0, 0.2434], ["S", "4d", 0, 0.3337, 0.236]], "relaxed_in": "r²SCAN", "starting_structure": "a calculated one from the Alexandria database"}, "values": {"stable_charges": null, "transition_levels": null, "formation_energy_with_fermi_level_at_valence_band_top_eV": null, "formation_energy_with_fermi_level_in_mid_gap_eV": null}, "ground_state": {"method": "r²SCAN", "program": "our DFT code", "energy_above_hull_meV_per_atom": 0, "magnetic_order": "none"}, "notes_on_the_results": {"notes": ["The band edges are HSE06's, by our DFT code, 2.6 eV apart. Aligned by the mean electrostatic potential, HSE06's valence-band top lies 0.43 eV below r²SCAN's, and its conduction-band bottom 0.20 eV above r²SCAN's, whose gap is 1.95 eV with the supercell's settings. Unless it is said below, a deep level stays put while those edges move, so its depth changes by that edge's shift.", "The defect's levels aren't settled, since at a charge of −2 the whole cell rearranged. Started from the same rearrangement, the perfect supercell gains nothing that matters in PBEsol, so the rearrangement is the defect's own, and reaches too far for this cell.", "The study goes on without counting those runs of the defect, so none of the numbers below is settled. As the Fermi level rises through the gap, the defect's charge goes from +1 to 0, then −2. (+1/0) lies 0.25 eV above the valence-band top and 2.33 eV below the conduction-band bottom: its hole traps itself on a pair of S that were 3.66 Å apart. That comes from the closed shell's own orbital, counted from the band edge, which avoids the self-interaction that spreads such a carrier. This level moves with that edge, so HSE06's shift is no part of its depth. This study doesn't try the perfect crystal, which may trap a hole as deeply by itself. (0/−2) lies 2.58 eV above the valence-band top and 0.01 eV below the conduction-band bottom. It takes more than one electron at once, but there the charge −1 lies 0.02 eV higher, so near that a negative U isn't shown.", "At a charge of 0, it has 4 S at 2.47 to 2.74 Å, where Ga had 4 S at 2.20 to 2.32 Å, and lies 0.6 Å off the site, and 2 S atoms have moved 0.6 to 0.7 Å off their sites. At a charge of −2, it has 5 S at 2.54 to 2.87 Å and 1 Ga at 2.82 Å, where Ga had 4 S at 2.20 to 2.32 Å, and lies 0.8 Å off the site, and one S atom has moved 0.9 Å away from the defect's site. At a charge of +1 the defect has the trapped hole. It is shared by two S, which close from 3.66 to 3.05 Å and hold 47% and 22% of its orbital.", "Formation energy, not settled: 1.55 eV with the Fermi level in mid-gap (1.30 eV at the valence-band top and 1.53 eV at the conduction-band bottom), under the conditions of growth that favour the defect most, with chemical potentials, counted from the elements at 0 K, of −4.61 eV for Tm and −0.62 eV for Ga, in equilibrium with solid Tm₅GaS₉ (structure by analogy).", "At a charge of +1 the defect can capture an electron from the conduction-band bottom, which frees 2.33 eV. Its luminescence isn't settled, since its levels aren't, so these numbers are only for information. The atoms then move, by 16.7 amu^½ Å in mass-weighted distance, and give 0.56 eV to phonons, so the emission peaks at 1.78 eV. Of that relaxation, 0.13 eV is the correction for the cell's size, mostly for the ions' polarisation beyond it. The motion and its forces are only those within the cell. By the forces that set off that motion, the phonons' mean energy is 29 meV, and so the Huang–Rhys factor is 19. That makes the band 0.30 eV wide at half its height in the cold, and 0.42 eV at 300 K. The two states' parabolas cross 1.4 eV up, which is the classical barrier to capture without light. Any error in HSE06's gap passes into these energies.", "At a charge of −2 at least one starting structure didn't settle, or rearranged the whole cell, and is left out. The 4f electrons of Tm are held in the core, so any band edge, level or trapping that they would bring is left out. That near the conduction-band bottom, and at so high a charge, (0/−2) may not lie in the gap at all, given the error of the correction for the cell's size.", "These further numbers aren't settled. Another state at a charge of −2 isn't counted, since the whole cell rearranged. If it is counted, then by r²SCAN's own states, at +2, +1, 0, −1 and −2, without the trapped one, (0/−2) lies 0.35 eV below the conduction-band bottom.", "Another form of this crystal is 3 meV per atom lower, so this one may be unstable to a distortion that this supercell can't hold."]}, "run_times": {"this_property": ["Our DFT code, r²SCAN single point (5 atoms, 72 k-points): 5 s on 4 vCPUs (AMD EPYC).", "Our DFT code, HSE06 single point with band energies (5 atoms, 72 k-points, bands at 2 k-points): 21 s on 16 vCPUs (AMD EPYC).", "Our DFT code, r²SCAN single point with band energies (5 atoms, 243 k-points, bands at 4 k-points): 7 s on 4 vCPUs (AMD EPYC).", "Our DFT code, r²SCAN DFPT Γ-point phonons, permittivity and Born charges with their ground state (5 atoms, 128 k-points, further k-points of its own for the field's response): 19 s on 16 vCPUs (AMD EPYC).", "pydefect, finite-size charge corrections, 30 runs: 2 to 5 s each on 4 vCPUs, summing to 77 s.", "Its runs, timed or not, include those on the perfect crystal, and any on an element, but not those behind its hull of competing phases."]}}